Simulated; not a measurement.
{"formula": "SiC", "space_group": "P6_3mc", "property": "surface energy and band edges", "of": {"face": "(1 0 -1 2)", "terminations": ["Si (out of SiC), with C at 0.25 Å beneath it as cut", "C (out of SiC), with Si at 0.25 Å beneath it as cut"]}, "method": {"name": "r²SCAN on a slab", "program": "dft"}, "notes": ["The cut shares one plane's atoms unevenly between the two sides, and a face that ends in a whole plane can have very different values.", "The cut breaks 14.4 Si–C (1.88 to 1.89 Å) bonds per nm², for the two new faces together.", "The slab's two sides differ, so its energy and stress are their means, and any pair of numbers is in the order of the terminations.", "The slab is bare and stoichiometric. A learned potential (PET-OMat) chose its cut.", "The remaining notes are on the crystal's structure and ground state.", "The gap in r²SCAN is typically 20 to 30% too narrow, by our tests."], "caution": "Some of these results are doubtful; see the notes after them.", "values": {"mean_surface_energy_J_per_m2": null, "ionisation_energy_eV": null, "electron_affinity_eV": null}, "structure": {"cell": {"a": 3.078, "c": 40.289}, "sites": [["Si", "2a", 0, 0, 0], ["Si", "2a", 0, 0, 0.125], ["Si", "2a", 0, 0, 0.2501], ["Si", "2b", "1/3", "2/3", 0.0625], ["Si", "2b", "1/3", "2/3", 0.3125], ["Si", "2b", "1/3", "2/3", 0.4376], ["Si", "2b", "1/3", "2/3", 0.6876], ["Si", "2b", "1/3", "2/3", 0.8751], ["C", "2a", 0, 0, 0.0469], ["C", "2a", 0, 0, 0.1719], ["C", "2a", 0, 0, 0.297], ["C", "2b", "1/3", "2/3", 0.1095], ["C", "2b", "1/3", "2/3", 0.3594], ["C", "2b", "1/3", "2/3", 0.4844], ["C", "2b", "1/3", "2/3", 0.7346], ["C", "2b", "1/3", "2/3", 0.9221]], "relaxed_in": "r²SCAN", "starting_structure": "a calculated one from the Materials Project", "slab": {"atoms": 192, "thickness_A": 15.9, "surface_cell": {"a": 3.08, "b": 40.64, "gamma": 90.0}}}, "ground_state": {"method": "r²SCAN", "program": "dft", "energy_above_hull_meV_per_atom": 0, "magnetic_order": "none"}, "notes_on_the_results": {"notes": ["As cut, the slab has an electric field inside, from a polar cut or from charge that passes between its sides, and it wasn't relaxed. Another termination of this face needn't have one. Such a field tilts a slab's levels, and makes its energy depend on its thickness. So its figures are unreliable, and none is given as a value.", "The remaining notes are on the crystal's structure and ground state.", "One structure of this formula that might lie lower, SiC (a second form in space group R3m, with 98 atoms in its primitive cell), went uncalculated, so the energy above the hull may be too low."], "on_the_method": {"known_error": "None applies, since it gives no value."}}, "run_times": {"this_property": ["The learned potential PET-OMat, first guess at the structure, which DFT may not use (32 atoms): 14 s on 4 vCPUs (AMD EPYC).", "The learned potential PET-OMat, screening and relaxations of candidate slabs, 5 runs: from 88 s (at most 128 atoms, 1 face) to 5.0 min (at most 200 atoms, 1 face) on 16 vCPUs, summing to 16 min.", "r²SCAN relaxation in a fixed cell, 9 runs (cell with vacuum): from 1.8 min (128 atoms, 6 k-points, 7 steps) to 9.8 min (192 atoms, 12 k-points, 7 steps) on 16 vCPUs (AMD EPYC), summing to 41 min.", "r²SCAN single point, 23 runs: from 23 s (64 atoms, 49 k-points, cell with vacuum) to 16 min (192 atoms, 36 k-points, cell with vacuum) on 16 vCPUs (AMD EPYC), summing to 1.8 h.", "r²SCAN single point, 3 runs (32 atoms): from 15 s (49 k-points) to 35 s (70 k-points) on 4 vCPUs (AMD EPYC), summing to 83 s.", "HSE06 single point (32 atoms, 64 k-points): 35 s on 16 vCPUs (AMD EPYC).", "r²SCAN single point with band energies, 2 runs (32 atoms, bands at 1 k-point): 16 s (64 k-points) and 16 s (49 k-points) on 4 vCPUs (AMD EPYC).", "HSE06 single point, 3 runs (128 atoms, 7 k-points, cell with vacuum): 1.8 to 6.6 h each on 32 vCPUs (AMD EPYC), summing to 13 h.", "HSE06 single point, with its SCF unconverged, 2 runs (128 atoms, 7 k-points, cell with vacuum): 17 to 24 min each on 32 vCPUs (AMD EPYC).", "Together these used 487 vCPU-hours.", "These runs were for 6 cuts of its faces together."]}}